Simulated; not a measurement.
{"formula": "LaCuPb", "space_group": "P6_3/mmc", "property": "electron–phonon coupling and superconductivity", "method": {"name": "An attempt at harmonic phonons and their coupling to the electrons by linear response in PBEsol, with spin–orbit coupling", "program": "dft", "known_error": "In our tests on 11 heavy superconductors it gave 0.4 to 3.4 times the measured transition temperatures, and typically 0.8 times."}, "notes": ["The second relaxation has no spin–orbit coupling.", "It's in PBEsol since we don't run r²SCAN's linear response with spin–orbit coupling.", "The remaining notes are on the crystal's structure and ground state.", "A real form can lie above another if it is made at high pressure or temperature. DFT can also misrank two forms, as r²SCAN puts rutile above anatase, and hcp Co above bcc."], "values": {"electron_phonon_coupling_lambda": null, "superconducting_temperature_K": null}, "structure": {"cell": {"a": 4.641, "c": 8.328}, "sites": [["La", "2a", 0, 0, 0], ["Cu", "2c", "1/3", "2/3", 0.25], ["Pb", "2d", "1/3", "2/3", 0.75]], "relaxed_in": "r²SCAN", "starting_structure": "a calculated one from the Materials Project"}, "ground_state": {"method": "r²SCAN", "program": "dft", "energy_above_hull_meV_per_atom": 33, "magnetic_order": "none"}, "notes_on_the_results": {"notes": ["No value is given. In PBEsol it has an imaginary harmonic phonon, of 8.0i meV at Γ. The crystal may distort, or be held by its atoms' own motion, or the functional may be wrong. In that phonon, Cu has 89% of the atoms' mean square displacement and Pb 11%. That displacement is 100% along c. Of the mean square motion between Cu and its nearest neighbours (Pb), nearly all is across the bonds. For the linear response, the crystal was first relaxed again in PBEsol, where its volume is 4.2% smaller and its cell's proportions change by 3%.", "The remaining notes are on the crystal's structure and ground state.", "The crystal lies 33 meV per atom above another structure of this formula, one from Alexandria in space group F-43m.", "Spin–orbit coupling takes the ground state's density of states at the Fermi level from 0.16 to 0.19 per eV per atom."]}, "run_times": {"this_property": ["PBEsol single point, 2 runs (6 atoms): 7 s (75 k-points) and 10 s (726 k-points) on 4 vCPUs (Intel Xeon).", "PBEsol relaxation (6 atoms, 320 k-points, 5 steps): 18 s on 4 vCPUs (Intel Xeon).", "PBEsol+SOC DFPT electron–phonon coupling with its ground state, Boltzmann resistivity and Eliashberg equations, stopped early after an imaginary phonon (6 atoms, 144 k-points, 18-point q-mesh): 2.4 min on 60 vCPUs (Intel Xeon).", "Together these used 2.4 vCPU-hours."]}}